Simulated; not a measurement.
{"formula": "AgI2Br4", "space_group": "P1", "property": "relaxed structure and formation energy", "method": {"name": "r²SCAN+rVV10", "program": "dft", "known_error": "On layered crystals in our tests, it missed measured formation enthalpies by 0.08 eV per atom and volumes by 1.9% on average. Its competing phases and elements may have used any of our builds. Put on one zero, their energies agreed within 0.13 meV per atom in nine of ten, but about one magnetic run in fifty ended in another state."}, "notes": ["The values with spin–orbit coupling rest on a further run, with no atom moved. All the others leave it out.", "The hull is built from a list of measured and predicted phases of these elements, in the same method. Most of those were relaxed by a learned potential and then loosely by DFT, which in a few left the potential's cell as it was.", "In our tests the cohesive energies of 22 transition metals missed by 0.4 eV per atom on average, and a compound carries its elements' errors in proportion.", "The states at the Fermi level are averaged over about 0.1 eV.", "A label such as I1 counts that element's sites, in the structure's order.", "The formation energy is relative to fcc Ag, solid I₂ and solid Br₂.", "Our list of phases has no other structure of this formula, so none was compared."], "caution": "Some of these results are doubtful; see the notes after them.", "structure": {"cell": {"a": 5.663, "b": 6.835, "c": 7.238, "alpha": 69.93, "beta": 64.8, "gamma": 97.19}, "sites": [["Ag", "1a", 0, 0, 0], ["I", "1a", 0.579, 0.4361, 0.6573], ["I", "1a", 0.9009, 0.1038, 0.3661], ["Br", "1a", 0.0778, 0.9281, 0.641], ["Br", "1a", 0.2808, 0.7426, 1.0073], ["Br", "1a", 0.4311, 0.5869, 0.361], ["Br", "1a", 0.7275, 0.2718, 1.0305]], "relaxed_in": "r²SCAN+rVV10", "before_relaxation": {"source": "a calculated one from the Alexandria database", "space_group": "P1", "cell": {"a": 6.435, "b": 7.288, "c": 7.329, "alpha": 68.37, "beta": 66.29, "gamma": 89.18}, "sites": [["Ag", "1a", 0, 0, 0], ["I", "1a", 0.694, 0.4725, 0.6045], ["I", "1a", 0.991, 0.1381, 0.3207], ["Br", "1a", 0.163, 0.9627, 0.6015], ["Br", "1a", 0.3275, 0.794, 0.927], ["Br", "1a", 0.6011, 0.6646, 0.2715], ["Br", "1a", 0.7447, 0.2797, 0.9908]]}}, "values": {"formation_energy_eV_per_atom": -0.115, "energy_above_hull_meV_per_atom": 59, "cohesive_energy_eV_per_atom": 1.83, "band_gap_eV": 0.0, "states_at_fermi_level_per_eV_per_atom": 0.28, "unenhanced_sommerfeld_coefficient_mJ_per_K2_per_mol_of_atoms": 0.65, "density_g_per_cm3": 5.01, "volume_Å3_per_atom": 32.24, "magnetic_order": "none", "formation_energy_with_spin_orbit_eV_per_atom": -0.121, "band_gap_with_spin_orbit_eV": 0.0, "states_at_fermi_level_with_spin_orbit_per_eV_per_atom": 0.31, "dimensions_of_bonding": 2, "is_polar": true, "nearest_neighbours_Å": {"Ag–Br": 2.52, "I–Br": 2.57}, "neighbours": {"Ag": "4 Br (3 at 2.52 to 2.67 and 1 at 3.27 Å) and 2 I at 2.82 and 3.37 Å [AgBr₄I₂ octahedron, uneven bonds, angles 66 to 110°]", "I1": "2 Br at 2.57 and 3.06 Å (176° apart) and 1 Ag at 3.37 Å", "I2": "2 Br at 2.60 and 2.93 Å and 1 Ag at 2.82 Å", "Br1": "1 I at 2.60 Å and 1 Ag at 2.67 Å (I–Br–Ag 125°)", "Br2": "1 Ag at 2.52 Å and 1 Br at 2.94 Å (Ag–Br–Br 122°)", "Br3": "1 I at 2.57 Å, 1 Br at 2.94 Å and 1 Ag at 3.27 Å", "Br4": "1 Ag at 2.57 Å and 2 I at 2.93 and 3.06 Å"}, "lowest_mixture_of_other_formulas": [{"formula": "IBr", "space_group": "Cmcm", "share_of_atoms": 0.476, "formation_energy_eV_per_atom": -0.07, "structure_is_from": "the Materials Project"}, {"formula": "Ag3Br4", "space_group": "C2/m", "share_of_atoms": 0.333, "formation_energy_eV_per_atom": -0.397, "structure_is_by_analogy": true}, {"formula": "IBr3", "space_group": "P-1", "share_of_atoms": 0.191, "formation_energy_eV_per_atom": -0.043, "structure_is_by_analogy": true}], "energy_above_that_mixture_meV_per_atom": 59}, "notes_on_the_results": {"notes": ["DFT reaches this structure both by itself and after a learned potential has taken the relaxation's first steps. No distortion of lower symmetry was looked for, except any that an order of spins or orbitals brings, so the crystal may be unstable against one.", "The crystal's relaxation moved far from the starting structure.", "The strongest bonds, judged by their lengths, form layers, and the shortest contact between those is Br–Br at 2.94 Å.", "No lower state came from starting with parallel or opposed spins.", "By the formula's charges, there are holes on its Ag or its anions, which r²SCAN+rVV10 may spread too far. So the real crystal may have moments or a gap, as most other salts with such holes do in our calculations."]}, "run_times": {"relaxation_and_ground_state": ["The learned potential PET-MAD, first guess at the structure, which DFT may not use (7 atoms): 10 s on 4 vCPUs (AMD EPYC).", "r²SCAN+rVV10 single point, 6 runs (7 atoms): from 21 s (96 k-points, light settings) to 39 s (36 k-points, spin-polarised) on 4 vCPUs (Intel Xeon), summing to 2.8 min.", "r²SCAN+rVV10 single point, 11 runs (spin-polarised, light settings): from 8 s (14 atoms, 40 k-points) to 26 s (14 atoms, 48 k-points) on 16 vCPUs, summing to 3.2 min.", "r²SCAN+rVV10 relaxation, 5 runs (7 atoms): from 22 s (64 k-points, 9 steps) to 83 s (432 k-points, 8 steps) on 16 vCPUs (Intel Xeon), summing to 3.6 min.", "r²SCAN+rVV10 single point with band energies (7 atoms, 210 k-points, bands at 535 k-points): 45 s on 16 vCPUs (Intel Xeon).", "r²SCAN+rVV10 single point with density of states (7 atoms, 80 k-points, 640-point k-mesh for the density of states): 22 s on 16 vCPUs (Intel Xeon).", "r²SCAN+rVV10+SOC single point with density of states (7 atoms, 80 k-points, 640-point k-mesh for the density of states): 32 s on 16 vCPUs (AMD EPYC).", "Together these used 2.5 vCPU-hours."]}}